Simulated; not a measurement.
{"title": "Selective deposition: H₂ [hydrogen] on what WF₆ [tungsten hexafluoride] leaves on amorphous HfO₂ with 6.7 OH per nm²", "notation": "A star marks what is bound to the surface. Where an atom is called the face's, it may be the fragment's.", "series": [{"series": "Selective deposition: H₂ [hydrogen] on what WF₆ [tungsten hexafluoride] leaves on each surface", "what_changes": "the surface"}, {"series": "Selective deposition: H₂ [hydrogen] on what each precursor leaves on amorphous HfO₂ with 6.7 OH per nm²", "what_changes": "the precursor"}, {"series": "Selective deposition: each co-reactant on what WF₆ [tungsten hexafluoride] leaves on amorphous HfO₂ with 6.7 OH per nm²", "what_changes": "the co-reactant"}], "method": {"slab": "The slab was cut from a glass that the learned potential PET-MAD-S 1.6 quenched from the melt, and that r²SCAN+rVV10 relaxed to zero stress. Its lower part is held, and carries three split water molecules. That potential placed the water, and annealed the slab, and r²SCAN+rVV10 then chose among several forms. It carries the product of the fastest first reaction that was found, O–H* + WF₆ → O–WF₅* + HF. For this record DFT relaxed all but the 49 held atoms of the slab's 110 (Hf₂₈WH₁₃O₆₃F₅), in a periodic cell of 11.05 by 10.82 Å at 92° (1.19 nm²) that is 30 Å high.", "dft": "Plane-wave PAW DFT, with a cutoff of 570 eV (around which the plane waves fade out), the Γ point alone, Gaussian smearing of 0.01 eV and a dipole correction. Each gas is one molecule in a box, at the same cutoff. Structures were converged on r²SCAN+rVV10's own forces, to 0.03 eV/Å unless a doubt says otherwise, by our optimiser, in which a learned potential only chooses the next point. Each energy is then a single point with a search for lower electronic states, magnetic ones included. The values in HSE06-D3(BJ), optB88-vdW, rev-vdW-DF2 and ωB97M-V are such single points on r²SCAN+rVV10's structures, and not those methods' own minima or saddles.", "search_for_poses": "The bound state is the lowest unreacted one that the searches for reactions met, so only places near the reacting sites were tried.", "search_for_reactions": "The sorts of reaction were chosen by rule, from the molecule's groups and the face's sites. Each was searched with the potential PET-MAD (PET-MAD-S 1.6, learned from r²SCAN without spin), with D3(BJ) added, from many docked starts at a few sites of each kind, by climbing from half-made bonds and by driving them. A second search with a learned potential proposed further paths. DFT followed the likeliest paths of the likeliest sorts, going by their tops and by how firmly their products are held. A product is its own path's, and a lower one may lie at another site. A saddle has a negative curvature in DFT, and was followed down on both sides. No barrier was searched for between the gas, the bound state and a path's own start. A lower path, or another reaction altogether, may exist.", "warnings": "The optimiser's points go through the program's interface for dynamics, which can warn of a trajectory's energy whenever the search jumps to an unrelated structure. A real change of electronic state at a given structure shows against its single point, and is then listed as a doubt.", "states": "All of these are r²SCAN+rVV10's, unless a key names another method. An atom's number is its place in the cell, and a bonded neighbour is any atom within about 1.3 times the sum of the covalent radii, which at a saddle can be a mere contact. Energies count from the surface before the step, with any arriving gas far away. An imaginary wavenumber is from DFT's curvature along a direction that the optimiser's model gave, so its size is a lower limit. A slab's gap and edges are those of the whole thin slab at its k-points, surface states and underside included, so they aren't the material's own. Where a molecule has no bound empty level, its LUMO is a state of its box. The dipole is the whole cell's, and is positive where its positive end is on top. Lists of vibrations hold the other atoms still, and so can give a smaller imaginary one. Positions are those of the molecule and the atoms that hold it, with the vacuum along +z."}, "known_errors": ["This method's transition states missed our check against measurements: r²SCAN+rVV10 put 18 of 19, mostly of small molecules on silicon and metals, lower against the gas than experiments do, and was off by 0.38 eV on average (76% of their mean size, or 3.7 decades in a rate at 250 °C), and rev-vdW-DF2 by 0.30 eV (59%). A second check judged r²SCAN+rVV10's mean errors by pass marks that we fixed beforehand. Its measurements are mostly of small molecules, and its desorptions mostly of weakly bound ones, near 200 K. The 55 free-energy barriers to desorption from metals were 22% off, mostly too high, which passes, but is no better than guessing one value for all (rev-vdW-DF2 was 30% off, mostly too low, and misses). Without Au and Ag r²SCAN+rVV10's error is 32%, which would miss. The 31 on bare oxides and graphite were 18% off, which passes (rev-vdW-DF2 was 29% off, and misses). The 20 prefactors of desorption were 1.5 decades off, mostly too high, which only just passes, but is no better than guessing one value for all. The 16 free-energy barriers to a first reaction on metals were 26% off, mostly too low, which misses (rev-vdW-DF2 was 26% off, mostly too low, and misses). The 14 free-energy barriers to a layer's decomposition on metals were 51% off, mostly too high, which misses, and is no better than guessing one value for all (rev-vdW-DF2 was 50% off, and misses). The worst was four times too high, in a perfect layer that left its fragments no free site, and 3 more layers gave no value. The 10 chances that a precursor reacts at a collision were 4.2 decades off, too high in 8, which misses, and is no better than guessing one value for all (rev-vdW-DF2 was 4.0 decades off, too high in 8, and misses). About half of those references are our estimates from the dose that saturates a face, whereas the calculation is for its best site. The 12 chances that H₂ or CH₄ reacts at a collision with a metal were 1.6 decades off, too high in 12, which passes (rev-vdW-DF2 was 1.0 decades off, too high in 10, and passes). The 43 full layers' densities were 27% off, which misses. On metals the outcome was right for 42 of 43 molecules that react on heating, and 18 of 27 that leave whole, which misses. Another 5 of its slowest cases hadn't ended. No rate was checked for a precursor of Mo, Ru or Hf, on a native oxide, or for any precursor on a layer.", "In r²SCAN+rVV10, 39 bound states moved by 0.02 eV on average (1% of the binding), and by 0.2 eV at most. The tops of 34 fastest reactions moved by 0.11 eV (11% of the barrier): four were lower by 0.1 to 0.5 eV, and three were higher, the worst by 0.8 and 1.2 eV. Once a slower reaction's top fell by 0.5 eV, which made it the fastest. Both searches share their potentials and their rules for sites, so they can miss the same path.", "Outside the rates, energies are electronic ones, extrapolated to no smearing, with no zero-point, thermal or entropy terms and no spin–orbit coupling. They hold for this slab and coverage, and the slab's size wasn't varied for this case.", "The face is one ideal slab, without steps, defects or impurities other than any that its description names, and it carries one such molecule in each cell.", "These are calculated steps on ideal slabs, and no forecast of whether or where a film grows, even where the methods agree. A rule that we built on such steps called 22 of 50 published cases of selective deposition rightly (44%), where always saying “no selectivity” gets 25."], "doubts": ["This is one patch of 1.2 nm² of one glass, whose sites differ from each other and from other patches'.", "The fragment is taken as given. By r²SCAN+rVV10 at 250 °C and 10 Pa it forms at 10^2.0 s⁻¹ for each site. That first reaction has doubts of its own."], "binding": {"value": {"quantity": "adsorption energy, which is negative where it binds. With its sign turned it's the barrier to desorption, if none lies in the way of adsorption", "eV": {"r²SCAN+rVV10": -0.14, "HSE06-D3(BJ)": -0.15, "optB88-vdW": -0.14, "rev-vdW-DF2": -0.1, "ωB97M-V": -0.16}, "agreement": "The slab's 5 methods with dispersion agree on the sign, and span 0.06 eV, or 43% of r²SCAN+rVV10's value."}, "held_by": "no bond or hydrogen bond, going by distances", "shortest_distances_Å": {"its H to the face's Hf": 2.74}, "states": {"the surface alone": {"bonded_neighbours_Å": {"Hf73": "O59 1.96, O63 2.06, O76 2.07, O77 2.09, O66 2.23, O67 2.29"}, "bader_charges_e": {"Hf73": 2.69}, "gap_eV": {"r²SCAN+rVV10": 1.87, "HSE06-D3(BJ)": 2.91}, "band_edges_from_the_vacuum_eV": {"r²SCAN+rVV10": {"highest_filled": -6.53, "lowest_empty": -4.66}, "HSE06-D3(BJ)": {"highest_filled": -7.24, "lowest_empty": -4.34}}, "dipole_e_Å": -0.06}, "the free molecule": {"bonded_neighbours_Å": {"H111": "H112 0.74", "H112": "H111 0.74"}, "bader_charges_e": {"H111": 0.0, "H112": 0.0}, "homo_lumo_gap_eV": {"r²SCAN+rVV10": 10.91, "HSE06-D3(BJ)": 11.49}}, "the bound molecule": {"bonded_neighbours_Å": {"Hf73": "O59 1.96, O63 2.06, O76 2.07, O77 2.10, O66 2.22, O67 2.30", "H111": "H112 0.75", "H112": "H111 0.75"}, "bader_charges_e": {"Hf73": 2.7, "H111": 0.01, "H112": -0.01, "sum over the atoms from the gas": 0.0}, "gap_eV": {"r²SCAN+rVV10": 1.82, "HSE06-D3(BJ)": 2.86}, "dipole_e_Å": -0.02}}, "vibrations": {"method": "r²SCAN+rVV10, harmonic, with imaginary wavenumbers written as negative", "moving_atoms": "H2", "zero_point_energy_less_the_reactants_eV": 0.08, "wavenumbers_per_cm": [4324, 556, 246, 223, 181, 138]}, "positions_Å": "O59 6.72 10.46 13.52; O63 8.54 12.56 14.30; O66 6.20 12.70 14.97; O67 7.87 8.71 14.92; Hf73 7.58 10.98 15.20; O76 9.59 10.51 15.34; O77 6.12 10.94 16.72; H111 8.55 12.33 17.46; H112 8.44 12.88 16.97"}, "reactions": [{"sort": "transfer of its hydrogen to the fragment's F", "equation": "WF₅* + H₂ → WHF₄* + HF", "reacting_bonds": {"where_the_path's_search_began": "at the grafted W, with the molecule's hydrogen going straight to the F", "bonds_to_form": ["H112–F109", "W105–H111"], "bonds_to_break": ["H111–H112"], "bonds_free_to_break_or_stay": ["W105–F109"]}, "outcome": "One saddle was found on the path.", "values": [{"quantity": "barrier, from the bound molecule to the highest saddle", "eV": {"r²SCAN+rVV10": 1.63, "HSE06-D3(BJ)": 1.69, "optB88-vdW": 1.72, "rev-vdW-DF2": 1.63, "ωB97M-V": 1.76}, "agreement": "The slab's 5 methods with dispersion span 0.13 eV, or 8% of r²SCAN+rVV10's value."}, {"quantity": "energy of the highest saddle, from the reactants apart", "eV": {"r²SCAN+rVV10": 1.49, "HSE06-D3(BJ)": 1.54, "optB88-vdW": 1.58, "rev-vdW-DF2": 1.53, "ωB97M-V": 1.6}, "agreement": "The slab's 5 methods with dispersion agree on the sign, and span 0.11 eV, or 7% of r²SCAN+rVV10's value."}, {"quantity": "reaction energy with all the products on the surface, from the reactants apart", "eV": {"r²SCAN+rVV10": 0.32, "HSE06-D3(BJ)": 0.33, "optB88-vdW": 0.55, "rev-vdW-DF2": 0.55, "ωB97M-V": 0.19}, "agreement": "The slab's 5 methods with dispersion agree on the sign, and span 0.36 eV, or 113% of r²SCAN+rVV10's value."}, {"quantity": "reaction energy with the by-product in the gas, from the reactants apart", "eV": {"r²SCAN+rVV10": 0.79, "HSE06-D3(BJ)": 0.64, "optB88-vdW": 0.93, "rev-vdW-DF2": 0.89, "ωB97M-V": 0.5}, "agreement": "The slab's 5 methods with dispersion agree on the sign, and span 0.43 eV, or 54% of r²SCAN+rVV10's value."}, {"quantity": "desorption energy of the by-product, which includes the surface's relaxation afterwards, with no barrier searched for", "eV": {"r²SCAN+rVV10": 0.46, "HSE06-D3(BJ)": 0.31, "optB88-vdW": 0.39, "rev-vdW-DF2": 0.34, "ωB97M-V": 0.31}, "agreement": "The slab's 5 methods with dispersion agree on the sign, and span 0.15 eV, or 33% of r²SCAN+rVV10's value."}], "states": [{"state": "the path's start", "is": "a minimum", "energy_eV": -0.09, "lengths_Å": {"H112–F109": 2.97, "W105–H111": 4.24, "H111–H112": 0.75, "W105–F109": 1.88}}, {"state": "the saddle", "is": "a saddle", "energy_eV": 1.49, "lengths_Å": {"H112–F109": 1.14, "W105–H111": 1.85, "H111–H112": 1.01, "W105–F109": 2.33}, "angles_deg": {"H111–H112–F109": 151, "W105–F109–H112": 63, "H112–H111–W105": 88, "F109–W105–H111": 58}, "imaginary_wavenumber_per_cm": 426, "bonded_neighbours_Å": {"W105": "O100 1.76, H111 1.85, H112 2.08, F106 1.87, F107 1.87, F108 1.88, F110 1.89, F109 2.33", "F109": "H112 1.14, W105 2.33", "H111": "W105 1.85", "H112": "F109 1.14, W105 2.08"}, "bader_charges_e": {"W105": 3.23, "F109": -0.69, "H111": -0.33, "H112": 0.51}, "gap_eV": {"r²SCAN+rVV10": 2.51, "HSE06-D3(BJ)": 3.55}, "dipole_e_Å": -0.08}, {"state": "the path's end", "is": "a minimum", "energy_eV": 0.32, "lengths_Å": {"H112–F109": 0.96, "W105–H111": 1.72, "H111–H112": 1.38, "W105–F109": 3.92}, "bonded_neighbours_Å": {"W105": "H111 1.72, O100 1.76, O103 2.10, F106 1.89, F108 1.92, F110 1.92, F107 2.08", "F109": "H112 0.96, Hf69 2.51", "H111": "W105 1.72", "H112": "F109 0.96"}, "bader_charges_e": {"W105": 3.11, "F109": -0.75, "H111": -0.34, "H112": 0.69}, "gap_eV": {"r²SCAN+rVV10": 2.72, "HSE06-D3(BJ)": 3.81}, "dipole_e_Å": 0.02, "other_bonds_since_the_reactants": "O51–Hf55, Hf69–F109, Hf71–F107 and O103–W105 formed"}, {"state": "the surface after the step", "is": "a minimum", "lengths_Å": {"W105–H111": 1.69}, "bonded_neighbours_Å": {"W105": "H111 1.69, O100 1.76, O103 2.13, F106 1.89, F108 1.93, F110 1.93, F107 2.09", "H111": "W105 1.69"}, "bader_charges_e": {"W105": 3.06, "H111": -0.26}, "gap_eV": {"r²SCAN+rVV10": 3.05, "HSE06-D3(BJ)": 4.16}, "band_edges_from_the_vacuum_eV": {"r²SCAN+rVV10": {"highest_filled": -6.51, "lowest_empty": -3.47}, "HSE06-D3(BJ)": {"highest_filled": -7.22, "lowest_empty": -3.06}}, "dipole_e_Å": -0.1, "other_bonds_since_the_reactants": "O51–Hf55, Hf71–F107 and O103–W105 formed"}, {"state": "the leaving gas", "is": "a molecule of HF", "lengths_Å": {"H112–F109": 0.92}, "bonded_neighbours_Å": {"F109": "H112 0.92", "H112": "F109 0.92"}, "bader_charges_e": {"F109": -0.72, "H112": 0.72}, "homo_lumo_gap_eV": {"r²SCAN+rVV10": 9.74, "HSE06-D3(BJ)": 10.74}}], "vibrations_at_its_top": {"method": "r²SCAN+rVV10, harmonic, with imaginary wavenumbers written as negative", "moving_atoms": "H2F3W", "zero_point_energy_less_the_reactants_eV": 0.14, "wavenumbers_per_cm": [1872, 1802, 1273, 1096, 685, 684, 603, 544, 363, 339, 259, 198, 187, 181, 169, 133, 90, -414]}, "positions_Å": {"the saddle": "W105 7.92 7.71 18.92; F109 9.46 8.76 17.53; H111 9.46 6.85 18.36; H112 9.69 7.69 17.85", "the surface after the step": "O100 5.99 7.80 16.65; O103 5.31 5.59 18.31; W105 6.19 7.53 18.38; F106 6.82 6.80 20.00; F107 7.61 6.24 17.55; F108 4.42 7.80 19.10; F110 6.07 9.40 18.86; H111 7.73 8.23 18.38"}}], "rates": {"about": "Rates are by transition-state theory, from each named method's energies on r²SCAN+rVV10's structures, with a value for each temperature. The spread is the range of the methods' logarithms. rev-vdW-DF2 and optB88-vdW are close kin, so their agreement shows little. Gases are ideal, with their translation, rigid rotation, symmetry number and spin. Calculated vibrations are r²SCAN+rVV10's harmonic ones, of the whole molecule and of the surface's light atoms that it engages. A small imaginary one counts as real, and any under 50 cm⁻¹ is raised to that. Every site is taken to cover 0.2 nm², to match the calculated one, to ignore its neighbours and to trap each molecule that strikes it while it's empty. Desorption follows from that by detailed balance. “At once” marks a constant over kT/h, about 10¹³ s⁻¹, where this theory fails and no spread is given. A reaction's rate is how fast an unreacted site is converted for good, if that were its only reaction. A product can fall back until its by-product leaves, or until a further step uses it up, which is assumed to take a second. Only the time that a site spends unreacted is counted, so a rate can exceed that step's. The rate includes the wait for a molecule, so it can't exceed the collisions, and methods that all reach that limit may still differ on the barrier. Tunnelling, other conformers and a weakly bound molecule's free gliding are left out, so the spread isn't the whole error. These are single steps on an ideal face, and not rates of growth.", "celsius": [150, 250, 350, 450], "gas_pressure_Pa": 10, "log10_collisions_with_a_site_per_second": [5.3, 5.2, 5.2, 5.1], "the_whole_molecule": {"vibrations": "calculated", "entropy_of_adsorption_J_per_mol_K_at_250_C_and_1_bar": -86, "desorption": {"log10_rate_constant_per_second": {"r²SCAN+rVV10": ["at once", "at once", "at once", 13.2], "rev-vdW-DF2": ["at once", "at once", "at once", "at once"], "optB88-vdW": ["at once", "at once", "at once", 13.2], "HSE06-D3(BJ)": [12.9, 13.0, 13.1, 13.1], "ωB97M-V": [12.7, 12.9, 13.0, 13.0]}}, "log10_share_of_sites_taken_if_it_did_not_react": {"r²SCAN+rVV10": [-7.7, -7.9, -8.0, -8.0], "rev-vdW-DF2": [-8.2, -8.3, -8.3, -8.3], "optB88-vdW": [-7.7, -7.9, -8.0, -8.0], "HSE06-D3(BJ)": [-7.6, -7.8, -7.9, -8.0], "ωB97M-V": [-7.4, -7.7, -7.8, -7.9], "spread": [0.8, 0.6, 0.5, 0.4]}}, "reactions": [{"equation": "WF₅* + H₂ → WHF₄* + HF", "vibrations": "calculated", "over_its_transition_state_from_the_bound_molecule": {"log10_prefactor_per_second_at_250_C": 10.6, "arrhenius_activation_energy_eV_at_250_C": {"r²SCAN+rVV10": 1.61, "rev-vdW-DF2": 1.61, "optB88-vdW": 1.71, "HSE06-D3(BJ)": 1.67, "ωB97M-V": 1.74}, "log10_rate_constant_per_second": {"r²SCAN+rVV10": [-8.7, -5.0, -2.5, -0.7], "rev-vdW-DF2": [-8.7, -5.0, -2.5, -0.7], "optB88-vdW": [-9.8, -5.9, -3.2, -1.4], "HSE06-D3(BJ)": [-9.4, -5.6, -3.0, -1.1], "ωB97M-V": [-10.2, -6.2, -3.6, -1.6], "spread": [1.5, 1.2, 1.1, 0.9]}}, "log10_reverse_rate_constant_per_second": {"r²SCAN+rVV10": [-0.7, 1.8, 3.5, 4.8], "rev-vdW-DF2": [1.6, 3.6, 5.1, 6.1], "optB88-vdW": [0.9, 3.1, 4.6, 5.7], "HSE06-D3(BJ)": [-1.2, 1.4, 3.2, 4.4], "ωB97M-V": [-3.5, -0.5, 1.6, 3.1], "spread": [5.1, 4.1, 3.5, 3.0]}, "desorption_of_its_by_product": {"log10_prefactor_per_second_at_250_C": 15.5, "arrhenius_activation_energy_eV_at_250_C": {"r²SCAN+rVV10": 0.41, "rev-vdW-DF2": 0.28, "optB88-vdW": 0.33}, "log10_rate_constant_per_second": {"r²SCAN+rVV10": [10.6, 11.6, 12.2, 12.6], "rev-vdW-DF2": [12.1, 12.8, "at once", "at once"], "optB88-vdW": [11.5, 12.3, 12.8, 13.1], "HSE06-D3(BJ)": [12.5, "at once", "at once", "at once"], "ωB97M-V": [12.5, "at once", "at once", "at once"], "spread": [1.9, null, null, null]}}, "log10_chance_that_a_colliding_molecule_reacts_before_it_leaves": {"r²SCAN+rVV10": [-21.6, -18.0, -15.6, -13.9], "rev-vdW-DF2": [-22.1, -18.5, -16.0, -14.2], "optB88-vdW": [-22.7, -19.0, -16.4, -14.5], "HSE06-D3(BJ)": [-22.3, -18.6, -16.1, -14.2], "ωB97M-V": [-22.9, -19.1, -16.5, -14.6], "spread": [1.3, 1.1, 0.9, 0.7]}, "log10_rate_per_site_per_second": {"r²SCAN+rVV10": [-16.4, -12.8, -10.4, -8.7], "rev-vdW-DF2": [-16.9, -13.3, -10.8, -9.0], "optB88-vdW": [-17.5, -13.7, -11.2, -9.4], "HSE06-D3(BJ)": [-17.0, -13.4, -10.9, -9.1], "ωB97M-V": [-17.7, -13.9, -11.3, -9.5], "spread": [1.3, 1.1, 0.9, 0.8]}}]}, "run_times": ["r²SCAN+rVV10 relaxation, with the learned potential PET-MAD choosing the steps, 5 runs (110 to 112 atoms): 56 to 490 s each on 16 vCPUs (AMD EPYC, Intel Xeon).", "r²SCAN+rVV10 single point, with a search for lower electronic states, 8 runs (110 to 112 atoms): 102 to 374 s each on 16 vCPUs (AMD EPYC, Intel Xeon).", "r²SCAN+rVV10 relaxation of a molecule in the DFT code, with the learned potential PET-MAD choosing the steps, 2 runs (2 atoms): 11 to 46 s each on 8 vCPUs (AMD EPYC, Intel Xeon).", "r²SCAN+rVV10 single point of a molecule in the DFT code, with a search for lower electronic states, 2 runs (2 atoms): 14 to 37 s each on 8 vCPUs (AMD EPYC, Intel Xeon).", "search for the step's paths with the learned potential PET-MAD and D3(BJ) (112 atoms): 2,179 s on 16 vCPUs (AMD EPYC).", "first guesses at the step's saddles with the learned potential PET-MAD and D3(BJ) (112 atoms): 283 s on 16 vCPUs (Intel Xeon).", "searches for saddles and their ends with a learned potential, and not DFT, 3 runs (112 atoms): 26 to 104 s each on one shared H100.", "turning groups about their bonds, with no energies: 2 s on 4 vCPUs (Intel Xeon).", "checks of the proposed structures with the learned potential PET-MAD and D3(BJ) (112 atoms): 311 s on 8 vCPUs (AMD EPYC).", "r²SCAN+rVV10 search for saddles and their ends in the DFT code, with the learned potential PET-MAD choosing the steps (112 atoms): 1,080 s on 32 vCPUs (AMD EPYC).", "anneals by molecular dynamics, and relaxations with a learned potential, and not DFT (110 atoms): 85 s on one shared H100.", "rev-vdW-DF2 single point of a molecule in the DFT code, with a search for lower electronic states, 2 runs (2 atoms): 11 to 87 s each on 8 vCPUs (AMD EPYC, Intel Xeon).", "optB88-vdW single point of a molecule in the DFT code, with a search for lower electronic states, 2 runs (2 atoms): 9 to 58 s each on 8 vCPUs (AMD EPYC, Intel Xeon).", "HSE06-D3(BJ) single point of a molecule in the DFT code, with a search for lower electronic states, 2 runs (2 atoms): 13 to 49 s each on 8 vCPUs (AMD EPYC, Intel Xeon).", "ωB97M-V single point of a molecule in the DFT code, with a search for lower electronic states, 2 runs (2 atoms): 33 to 133 s each on 8 vCPUs (AMD EPYC, Intel Xeon).", "rev-vdW-DF2 single point, with a search for lower electronic states (110 atoms): 104 s on 16 vCPUs (AMD EPYC).", "optB88-vdW single point, with a search for lower electronic states (110 atoms): 87 s on 16 vCPUs (Intel Xeon).", "HSE06-D3(BJ) single point, with a search for lower electronic states (110 atoms): 1,505 s on 16 vCPUs (Intel Xeon).", "ωB97M-V single point, with a search for lower electronic states (110 atoms): 2,833 s on 16 vCPUs (Intel Xeon).", "rev-vdW-DF2 single points on 4 structures in the DFT code, with a search for lower electronic states (112 atoms): 593 s on 16 vCPUs (Intel Xeon).", "optB88-vdW single points on 4 structures in the DFT code, with a search for lower electronic states (112 atoms): 328 s on 16 vCPUs (AMD EPYC).", "HSE06-D3(BJ) single points on 4 structures in the DFT code, with a search for lower electronic states (112 atoms): 6,687 s on 16 vCPUs (Intel Xeon).", "ωB97M-V single points on 4 structures in the DFT code, with a search for lower electronic states (112 atoms): 7,599 s on 16 vCPUs (AMD EPYC).", "r²SCAN+rVV10 force constants by finite differences in the DFT code, 6 runs (110 to 112 atoms): 360 to 1,709 s each on 16 vCPUs (AMD EPYC, Intel Xeon).", "r²SCAN+rVV10 force constants by finite differences in the DFT code, 2 runs (2 atoms): 23 to 116 s each on 8 vCPUs (AMD EPYC, Intel Xeon)."]}